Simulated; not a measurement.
{"formula": "AgGa5S8", "space_group": "P-42m", "property": "electronic permittivity and Born charges", "method": {"name": "HSE06 perturbation theory, with the ions held, on the structure from r²SCAN", "program": "dft", "known_error": "In our tests of HSE06 on 19 crystals without moments, the electronic permittivity was typically 2% from the measured one, and at worst 35% too low."}, "notes": ["Those differ slightly, which adds to the error of any difference between the runs, and can by itself fail a check.", "The indices and the reflectance, at normal incidence, hold well below the gap and above the vibrations, and the polarisability is by Clausius and Mossotti's relation. A single permittivity is a mean over directions, and the single index and the reflectance follow from the mean electronic permittivity. The principal indices are listed lowest first, and the birefringence is their spread.", "Tensors have x along a and y in the plane of a and b, and a Born tensor is that of the atom at its site's listed position, with a row for each direction of the field. An element's sites are numbered in the structure's order.", "The structure's stability wasn't tested in HSE06.", "The remaining notes are on the crystal's structure and ground state.", "r²SCAN puts Cu's and Ag's filled d levels too high, so such a compound's gap is typically 0.6 to 1.1 eV too narrow, and can close."], "caution": "Some of these results are doubtful; see the notes after them.", "structure": {"cell": {"a": 5.202, "c": 11.288}, "sites": [["Ag", "1a", 0, 0, 0], ["Ga", "1b", 0.5, 0.5, 0.5], ["Ga", "4m", 0, 0.5, 0.2602], ["S", "4n", 0.2391, 0.2391, 0.3892], ["S", "4n", 0.2624, 0.2624, 0.854]], "relaxed_in": "r²SCAN", "starting_structure": "a calculated one, made by putting other elements into a structure from the Materials Project or the Crystallography Open Database and relaxing it with the learned potential PET-OMat"}, "values": {"electronic_permittivity": 5.33, "refractive_index": 2.31, "principal_refractive_indices": [2.303, 2.312, 2.312], "birefringence": 0.009, "reflectance_below_the_gap": 0.156, "electronic_polarisability_Å3_per_formula_unit": 43.1, "electronic_permittivity_tensor": [[5.35, 0, 0], [0, 5.35, 0], [0, 0, 5.3]], "born_charges_e": [{"site": "Ag", "mean": 1.05, "tensor": [[0.82, 0, 0], [0, 0.82, 0], [0, 0, 1.51]]}, {"site": "Ga1", "mean": 2.6, "tensor": [[2.41, 0, 0], [0, 2.41, 0], [0, 0, 2.99]]}, {"site": "Ga2", "mean": 2.64, "tensor": [[3.01, -0.37, 0], [0.45, 2.82, 0], [0, 0, 2.08]]}, {"site": "S1", "mean": -1.91, "tensor": [[-1.95, 0.49, -0.41], [0.49, -1.95, -0.41], [-0.33, -0.33, -1.85]]}, {"site": "S2", "mean": -1.64, "tensor": [[-1.78, 0.72, 0.22], [0.72, -1.78, 0.22], [-0.02, -0.02, -1.36]]}]}, "ground_state": {"method": "r²SCAN", "program": "dft", "energy_above_hull_meV_per_atom": 6, "magnetic_order": "none"}, "notes_on_the_results": {"notes": ["The field's k-mesh was a little too coarse. So HSE06's response is corrected by two thirds of the change that r²SCAN shows from that mesh to a converged one, since HSE06's electronic permittivity changed by about that share in our tests. Uncorrected, the mean electronic permittivity is 5.17."]}, "run_times": {"this_property": ["HSE06 single point (14 atoms, 16 k-points): 13 s on 16 vCPUs (AMD EPYC).", "HSE06 DFPT permittivity and Born charges with their ground state (14 atoms, 16 k-points): 8.7 min on 16 vCPUs (AMD EPYC).", "r²SCAN DFPT permittivity and Born charges with their ground state (14 atoms, 16 k-points): 1.9 min on 4 vCPUs (AMD EPYC).", "r²SCAN DFPT permittivity and Born charges with their ground state (14 atoms, 75 k-points, further k-points of its own for the field's response): 1.9 min on 4 vCPUs (Intel Xeon 6975P-C).", "Together these used 2.6 vCPU-hours."]}}